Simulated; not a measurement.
{"formula": "Ta2NbFe9", "space_group": "R-3m", "property": "relaxed structure and formation energy", "method": {"name": "r²SCAN", "program": "dft", "known_error": "On magnetic metals in our tests, it missed measured formation enthalpies by 0.08 eV per atom and volumes by 2% on average. Its competing phases and elements may have used any of our builds. Put on one zero, their energies agreed within 0.13 meV per atom in nine of ten, but about one magnetic run in fifty ended in another state."}, "notes": ["A learned potential took the relaxation's first steps, and DFT finished it. No distortion of lower symmetry was looked for, except any that an order of spins or orbitals brings, so the crystal may be unstable against one.", "The values with spin–orbit coupling rest on a further run, with no atom moved and the spins started along c. All the others leave it out.", "The hull is built from a list of measured and predicted phases of these elements, in the same method. Most of those were relaxed by a learned potential and then loosely by DFT, which in a few left the potential's cell as it was.", "In our tests the cohesive energies of 22 transition metals missed by 0.4 eV per atom on average, and a compound carries its elements' errors in proportion.", "The states at the Fermi level are averaged over about 0.1 eV.", "A label such as Fe1 counts that element's sites, in the structure's order.", "The formation energy is relative to bcc Ta, bcc Nb and ferromagnetic bcc Fe.", "Our list of phases has no other structure of this formula, so none was compared.", "r²SCAN puts the magnetic metals Cr, Fe and Co too low in energy beside many of their compounds, so one that has been made can seem unstable, most of all where that element is among its competing phases. In our tests, the formation energies of CoSb, Co₂P, Zr₂Co, HfCo₂, FeGe, FeSi and Cr₃Si lay about 0.1 to 0.2 eV per atom above measured ones, but those of Pt's alloys with Cr or Fe (CrPt₃, FePt, FePt₃ and Fe₃Pt) lay about as far below.", "r²SCAN can give a metal moments that are too large, or that the real one lacks, and can choose the wrong order."], "structure": {"cell": {"a": 4.806, "c": 23.65}, "sites": [["Ta", "6c", 0, 0, 0.142], ["Nb", "3a", 0, 0, 0], ["Fe", "3b", 0, 0, 0.5], ["Fe", "6c", 0, 0, 0.3329], ["Fe", "18h", 0.1649, 0.8351, 0.248]], "relaxed_in": "r²SCAN", "before_relaxation": {"source": "a calculated one from the Alexandria database", "space_group": "R-3m", "cell": {"a": 4.759, "c": 23.12}, "sites": [["Ta", "6c", 0, 0, 0.1397], ["Nb", "3a", 0, 0, 0], ["Fe", "3b", 0, 0, 0.5], ["Fe", "6c", 0, 0, 0.3347], ["Fe", "18h", 0.1636, 0.8364, 0.249]]}}, "values": {"formation_energy_eV_per_atom": 0.033, "energy_above_hull_meV_per_atom": 85, "cohesive_energy_eV_per_atom": 5.33, "band_gap_eV": 0.0, "states_at_fermi_level_per_eV_per_atom": 0.7, "unenhanced_sommerfeld_coefficient_mJ_per_K2_per_mol_of_atoms": 1.65, "density_g_per_cm3": 10.08, "volume_Å3_per_atom": 13.14, "magnetic_order": "ferrimagnetic", "kind_of_order_is_decided_in_this_method": true, "net_moment_μB_per_formula_unit": 17.69, "formation_energy_with_spin_orbit_eV_per_atom": 0.03, "band_gap_with_spin_orbit_eV": 0.0, "states_at_fermi_level_with_spin_orbit_per_eV_per_atom": 0.71, "dimensions_of_bonding": 3, "is_polar": false, "nearest_neighbours_Å": {"Fe–Fe": 2.38, "Ta–Fe": 2.75, "Nb–Fe": 2.77}, "neighbours": {"Ta": "12 Fe (6 at 2.75, 3 at 2.84 and 3 at 2.86 Å), 3 Ta at 3.01 Å and 1 Nb at 3.36 Å", "Nb": "18 Fe (6 at 2.77 and 12 at 3.14 Å) and 2 Ta at 3.36 Å", "Fe1": "6 Fe at 2.38 Å and 6 Ta at 2.84 Å [icosahedron]", "Fe2": "9 Fe (3 at 2.43, 3 at 2.47 and 3 at 2.77 Å) and 3 Nb at 2.77 Å", "Fe3": "7 Fe (3 at 2.38, 3 at 2.43 and 1 at 2.47 Å), 3 Ta (2 at 2.75 and 1 at 2.86 Å) and 2 Nb at 3.14 Å [icosahedron]"}, "lowest_mixture_of_other_formulas": [{"formula": "NbFe5", "space_group": "F-43m", "share_of_atoms": 0.5, "formation_energy_eV_per_atom": -0.019, "structure_is_from": "Alexandria"}, {"formula": "TaFe2", "space_group": "P6_3/mmc", "share_of_atoms": 0.5, "formation_energy_eV_per_atom": -0.083, "structure_is_from": "the Materials Project"}], "energy_above_that_mixture_meV_per_atom": 85}, "run_times": {"relaxation_and_ground_state": ["The learned potential PET-OMat, first guess at the structure, which DFT may not use (12 atoms): 8 s on 4 vCPUs (Intel Xeon).", "r²SCAN single point, 3 runs (12 atoms, spin-polarised): from 22 s (64 k-points) to 67 s (196 k-points, light settings) on 4 vCPUs (AMD EPYC), summing to 2.3 min.", "r²SCAN relaxation, 3 runs (spin-polarised): from 16 s (12 atoms, 256 k-points, 6 steps) to 3.5 min (24 atoms, 128 k-points, 13 steps) on 16 vCPUs (AMD EPYC), summing to 4.4 min.", "r²SCAN single point, 13 runs (12 atoms, light settings): from 10 s (242 k-points) to 55 s (242 k-points, spin-polarised) on 4 vCPUs (AMD EPYC), summing to 5.9 min.", "r²SCAN single point, 11 runs (spin-polarised): from 12 s (24 atoms, 121 k-points, light settings) to 46 s (24 atoms, 392 k-points) on 16 vCPUs (AMD EPYC), summing to 3.7 min.", "r²SCAN single point with band energies (12 atoms, 784 k-points, bands at 154 k-points, spin-polarised): 32 s on 16 vCPUs (AMD EPYC).", "r²SCAN single point with density of states (12 atoms, 108 k-points, 864-point k-mesh for the density of states, spin-polarised): 10 s on 16 vCPUs (AMD EPYC).", "r²SCAN+SOC single point with density of states (12 atoms, 108 k-points, 864-point k-mesh for the density of states): 32 s on 16 vCPUs (AMD EPYC).", "Together these used 3.0 vCPU-hours."]}}